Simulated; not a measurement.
{"formula": "Hf2CrFe3", "space_group": "R-3m", "property": "electric field gradients and quadrupole couplings", "method": {"name": "r²SCAN", "program": "dft", "known_error": "In our tests on 74 crystals, none a known magnet or with a U, 83 quadrupole couplings lay typically 10% from the measured ones, but small ones can be far off, and in four salts with nearly degenerate d orbitals Fe's Mössbauer splittings were mostly 1.6 to 3 times too large."}, "notes": ["The gradients are for atoms at rest. Vzz is the tensor's principal value of largest size. A coupling is the size of eQVzz/h, for the isotope's tabulated quadrupole moment Q (Stone, IAEA, INDC(NDS)-0833, 2021).", "Spin–orbit coupling is left out, which can move the gradients at and beside Hf. In our tests it moved some heavy elements' by next to nothing, and Bi's in Bi₂Se₃ by over half.", "The remaining notes are on the crystal's structure and ground state.", "r²SCAN puts the magnetic metals Cr, Fe and Co too low in energy beside many of their compounds, so one that has been made can seem unstable, most of all where that element is among its competing phases.", "r²SCAN can give a metal moments that are too large, or that the real one lacks, and can choose the wrong order."], "caution": "Some of these results are doubtful; see the notes after them.", "structure": {"cell": {"a": 4.975, "c": 12.175}, "sites": [["Hf", "6c", 0, 0, 0.3754], ["Cr", "3a", 0, 0, 0], ["Fe", "9d", 0.5, 0, 0.5]], "relaxed_in": "r²SCAN", "starting_structure": "a calculated one from the Alexandria database"}, "values": {"sites": {"Hf": {"Vzz_1e21_V_per_m2": 4.42, "asymmetry": 0.0, "isotope": "177Hf", "quadrupole_coupling_size_MHz": 360, "highest_NQR_line_MHz": 77.1}, "Cr": {"Vzz_1e21_V_per_m2": -0.73, "asymmetry": 0.0, "Vzz_axis": "along c", "isotope": "53Cr", "quadrupole_coupling_size_MHz": 2.64, "highest_NQR_line_MHz": 1.32}, "Fe": {"Vzz_1e21_V_per_m2": -2.86, "asymmetry": 0.14}}}, "ground_state": {"method": "r²SCAN", "program": "dft", "energy_above_hull_meV_per_atom": 94, "magnetic_order": "antiferromagnetic"}, "notes_on_the_results": {"notes": ["By Löwdin's projections, Cr's d orbitals hold 5.23 electrons, and dxy + dx²−y² − (dxz + dyz)/2 − dz² is +0.02, with z along the axis of Vzz. These counts move charge from anions to cations, so they compare only between sites with like neighbours, and to about 0.03 electron. A positive imbalance makes Vzz more positive, but uneven p orbitals, which aren't counted, often outweigh it.", "At Hf and Fe, a coarser mesh of k-points may change the gradient by up to a quarter, or by 0.04 × 10²¹ V/m² where it is small.", "The gradients are those of the magnetic state, whose order, uneven filling of the orbitals or slight distortion can give a site a gradient or an asymmetry that the structure's symmetry forbids. Where it makes a site's atoms differ, the largest is given. Vzz runs from −0.35 to +4.42 at Hf. An NQR line leaves out the hyperfine field of that order, which would split it.", "The remaining notes are on the crystal's structure and ground state.", "In its magnetic order, a distortion shifts atoms by up to 0.01 Å, which is averaged out in the structure that is given."]}, "run_times": {"this_property": ["r²SCAN single point with electric field gradients, 2 runs (12 atoms, spin-polarised): 48 s (500 k-points) and 79 s (1,323 k-points) on 16 vCPUs (AMD EPYC).", "r²SCAN single point (12 atoms, 512 k-points, spin-polarised): 63 s on 16 vCPUs (AMD EPYC).", "Together these used 51 vCPU-minutes."]}}